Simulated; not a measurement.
{"formula": "SrLa2PtO5", "space_group": "P4/mbm", "property": "elastic stiffness", "method": {"name": "r²SCAN, from the stresses under strains of about 1% with the atoms relaxed, at 0 K", "program": "dft", "known_error": "In our tests of r²SCAN on semiconductors and insulators without moments, the bulk modulus was typically 6% from the measured one (167 crystals), and the shear modulus 4%, mostly too high (57)."}, "notes": ["The constants are the independent ones, in Voigt's notation, with x along a and y in the plane of a and b.", "The first three moduli are a polycrystal's, as Hill's means of Reuss's and Voigt's bounds, and they give the sound speeds and the Debye temperature. The hydrostatic bulk modulus is a single crystal's, in the limit of zero pressure. The minimum conductivity is Cahill's estimate of what vibrations alone would carry in the same solid fully disordered, at high temperature, and isn't the crystal's.", "An elastically stable crystal can still have unstable vibrations.", "The values leave out spin–orbit coupling.", "The remaining notes are on the crystal's structure and ground state.", "In our tests on compounds of Rh, Ir, Pd, Pt or Au with oxygen or a halogen, the gap in r²SCAN was typically 30 to 50% narrower than HSE06's, which may itself be too wide.", "With spin–orbit coupling a gap in r²SCAN is usually too narrow, so it needn't be nearer the real one than the gap without."], "caution": "Some of these results are doubtful; see the notes after them.", "values": {"bulk_modulus_GPa": 120, "shear_modulus_GPa": 30.8, "young_modulus_GPa": 85.1, "poisson_ratio": 0.38, "elastically_stable": true, "elastic_constants_GPa": {"C11": 179, "C12": 96.1, "C13": 79.2, "C33": 210, "C44": 12.7, "C66": 61.9}, "density_g_per_cm3": 7.71, "hydrostatic_bulk_modulus_GPa": 119, "bulk_modulus_bounds_GPa": [119, 120], "shear_modulus_bounds_GPa": [23.3, 38.3], "universal_anisotropy_index": 3.2, "bulk_over_shear_modulus": 3.88, "young_moduli_along_x_y_z_GPa": [120, 120, 164], "linear_compressibilities_along_x_y_z_per_TPa": [2.89, 2.89, 2.59], "longitudinal_sound_speed_km_per_s": 4.56, "transverse_sound_speed_km_per_s": 2.0, "mean_sound_speed_km_per_s": 2.26, "debye_temperature_K": 271, "minimum_lattice_thermal_conductivity_W_per_m_K": 0.77}, "structure": {"cell": {"a": 6.852, "c": 5.877}, "sites": [["Sr", "2a", 0, 0, 0], ["La", "4h", 0.1739, 0.6739, 0.5], ["Pt", "2d", 0, 0.5, 0], ["O", "2b", 0, 0, 0.5], ["O", "8k", 0.3545, 0.8545, 0.242]], "relaxed_in": "r²SCAN", "starting_structure": "a calculated one from the Alexandria database"}, "ground_state": {"method": "r²SCAN", "program": "dft", "energy_above_hull_meV_per_atom": 41, "magnetic_order": "none"}, "notes_on_the_results": {"notes": ["The crystal is so anisotropic that its polycrystal's shear modulus, and what follows from that, is only a rough guide."]}, "run_times": {"this_property": ["r²SCAN relaxation in a fixed cell for the elastic constants, 5 runs (18 atoms, 72 k-points): from 6 s (1 step) to 16 s (4 steps) on 16 vCPUs (AMD EPYC), summing to 62 s."]}}